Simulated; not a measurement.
{"formula": "SrMgAu4Sn2", "space_group": "R-3m", "property": "electric field gradients and quadrupole couplings", "method": {"name": "r²SCAN", "program": "dft", "known_error": "In our tests on 74 crystals, 83 quadrupole couplings of various elements lay typically 10% from the measured ones, and within 25% four times in five, though small ones can be far off."}, "notes": ["Spin–orbit coupling is left out, which can move the gradients at and beside Au and Sn. In our tests it moved some heavy elements' by next to nothing, and Bi's in Bi₂Se₃ by over half."], "caution": "Some of these results are doubtful; see the notes after them.", "structure": {"cell": {"a": 4.726, "c": 27.852}, "sites": [["Sr", "3a", 0, 0, 0], ["Mg", "3b", 0, 0, 0.5], ["Au", "6c", 0, 0, 0.1446], ["Au", "6c", 0, 0, 0.4003], ["Sn", "6c", 0, 0, 0.2467]], "relaxed_in": "r²SCAN", "starting_structure": "a calculated one from the Alexandria database"}, "values": {"sites": null}, "ground_state": {"method": "r²SCAN", "program": "dft", "energy_above_hull_meV_per_atom": 66, "magnetic_order": "none"}, "notes_on_the_results": {"notes": ["The gradients are for atoms at rest. Vzz is the tensor's principal value of largest size, in 10²¹ V/m², and η its asymmetry. C_Q is the size of eQVzz/h, for ¹⁹⁷Au, which has spin 3/2 and Q = +547 mb (Stone, IAEA, INDC(NDS)-0833, 2021). A site's number counts its element's sites in the structure's order. None is given as a value, since a gradient at Au didn't settle.", "The gradient at Au1 didn't settle, since its Vzz of about +0.84 changes by 0.21 on a coarser mesh of k-points.", "At Au2, Vzz = +24.4 along c (towards a neighbouring Mg) and η = 0, so ¹⁹⁷Au has C_Q = 322 MHz and its NQR line at 161 MHz.", "By Löwdin's projections, Au2's d orbitals hold 9.70 electrons, and dxy + dx²−y² − (dxz + dyz)/2 − dz² is −0.04, with z along the axis of Vzz. These counts move charge from anions to cations, so they compare only between sites with like neighbours, and to about 0.03 electron. A positive imbalance makes Vzz more positive, but uneven p orbitals, which aren't counted, often outweigh it.", "Vzz at other sites: Sr +0.35, Mg +0.84, Sn +3.27.", "At another element's site that isn't called unsure, a coarser mesh of k-points may change the gradient by up to a quarter, or by 0.04 × 10²¹ V/m² where it is small."]}, "run_times": {"this_property": ["r²SCAN single point with electric field gradients, 2 runs (8 atoms, 800 eV cutoff): 21 s (1,323 k-points) and 44 s (2,700 k-points) on 16 vCPUs (AMD EPYC).", "r²SCAN single point (8 atoms, 578 k-points): 29 s on 4 vCPUs (AMD EPYC).", "Together these used 19 vCPU-minutes."]}}